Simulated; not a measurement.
{"formula": "Rb2KAgF5", "space_group": "C2/m", "property": "band gap", "method": {"name": "HSE06, without phonons or spin–orbit coupling", "program": "dft", "known_error": "We have no test on such magnets, and in our tests on 44 magnetic insulators of 3d metals HSE06 missed the measured gap by 0.7 eV on average."}, "notes": ["Whether the gap is direct is judged in the zone of the magnetic cell, which is twice as large as the crystal's primitive cell and folds its bands.", "The remaining notes are on the crystal's structure and ground state.", "r²SCAN can choose the wrong magnetic order, or give one to a crystal that really has none."], "caution": "The crystal's structure or ground state is in some doubt; see the notes after the results.", "values": {"band_gap_eV": 1.95, "gap_type": "direct", "least_direct_gap_eV": 1.95, "sizes_of_the_largest_moments_within_atomic_spheres_μB": {"Ag": 0.57}}, "structure": {"cell": {"a": 7.048, "b": 13.3, "c": 4.104, "beta": 115.29}, "sites": [["Rb", "4g", 0, 0.2854, 0], ["K", "2c", 0, 0, 0.5], ["Ag", "2d", 0, 0.5, 0.5], ["F", "2b", 0, 0.5, 0], ["F", "8j", 0.2496, 0.1234, 0.3255]], "relaxed_in": "r²SCAN", "starting_structure": "a calculated one from the Alexandria database"}, "ground_state": {"method": "r²SCAN", "program": "dft", "energy_above_hull_meV_per_atom": 67, "band_gap_eV": 0.19, "magnetic_order": "antiferromagnetic"}, "notes_on_the_results": {"notes": ["The remaining notes are on the crystal's structure and ground state.", "The crystal's relaxation began in space group Immm with 9 atoms in the primitive cell, and didn't keep that symmetry.", "Against the structure on which the magnetic orders were first compared, the lowest one's relaxation strains the crystal by up to 8.8% and shifts atoms by up to 0.31 Å."]}, "run_times": {"this_property": ["HSE06 single point with band energies, 2 runs (18 atoms, 3×3×3 k-mesh, spin-polarised): 27 s (bands at 7 k-points) and 88 s (bands at 16 k-points) on 16 vCPUs."]}}